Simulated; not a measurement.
{"formula": "Fr2AgCl7", "space_group": "I4/mmm", "property": "refractive index and optical absorption", "method": {"name": "r²SCAN+rVV10 by independent particles, moved to HSE06's gap, without excitons, local fields, phonons or spin–orbit coupling", "program": "dft", "known_error": "In our tests on 54 crystals with direct gaps over 1.2 eV, it missed the refractive index measured below the gap by 3% on average, while Abbe numbers were about a quarter too high, and absorption near the edge was often only half the measured."}, "notes": ["Local fields, which are strong in a molecule or a molecular ion, would lower the index most along its bonds, and can halve the birefringence.", "Coordinates of k are in the reciprocal axes of the conventional cell.", "The remaining notes are on the crystal's structure and ground state.", "Nearly all the compounds of Fr from which the hull is built are copies of like elements' compounds, so a missing competing phase is likelier than usual.", "DFT overbinds the Cl₃⁻ ion. In our test of the free ion, Cl⁻ and Cl₂ bind by 1.07 eV in CCSD(T), but by 1.50 in r²SCAN and 1.29 in HSE06. So a crystal that holds it can seem more stable than it is, by about that difference for each ion. In our tests on three salts of Br₃⁻ and I₃⁻, which are measured from the solid halogens, r²SCAN and HSE06 differed by under 0.1 eV, against 0.6 to 0.7 for those of F₃⁻.", "r²SCAN+rVV10 puts Cu's and Ag's filled d levels too high, so such a compound's gap is typically 1 to 2 eV too narrow, and can close."], "structure": {"cell": {"a": 7.634, "c": 10.447}, "sites": [["Fr", "4d", 0, 0.5, 0.25], ["Ag", "2a", 0, 0, 0], ["Cl", "2b", 0, 0, 0.5], ["Cl", "4e", 0, 0, 0.2809], ["Cl", "8h", 0.2155, 0.2155, 0]], "relaxed_in": "r²SCAN+rVV10", "starting_structure": "a guess, made by putting other elements into another crystal's structure, with its cell estimated from like compounds, by learned potentials and a fit to DFT's volumes"}, "values": {"refractive_index_at_long_wavelengths": 2.31, "electronic_permittivity": 5.35, "refractive_index_at_589_nm": 3.12, "refractive_index_at_589_nm_by_polarisation": {"across c": 3.44, "along c": 2.48}, "birefringence_at_long_wavelengths": 0.095, "birefringence_at_589_nm": 0.965, "abbe_number": null, "onset_of_direct_absorption_at_1_per_μm_eV": 1.79, "onset_above_band_gap_eV": 0.08, "onset_of_direct_absorption_at_10_per_μm_eV": 1.86, "direct_absorption_at_589_nm_per_μm": 34, "efficiency_of_an_ideal_solar_cell_0.5_μm_thick_by_direct_absorption_percent": 25.8}, "ground_state": {"method": "r²SCAN+rVV10", "program": "dft", "energy_above_hull_meV_per_atom": 6, "magnetic_order": "none"}, "notes_on_the_results": {"notes": ["Every transition is moved up by 0.73 eV, which makes the least direct gap 1.79 eV, as in HSE06. The band gap in HSE06 is 1.72 eV, and without phonons nothing is absorbed between the two.", "The transition across r²SCAN+rVV10's least direct gap, at a point near k = (0.5, 0.5, 0.44), is allowed: its Kane energy 2|p|²/m is 1.43 eV, as a mean over polarisations (2.2 across c and 0.00 along c). That is summed over the 2 transitions within about 0.03 eV of the lowest.", "Some polarisation reaches 1 per μm at 1.79 eV, and at 3.46 eV all of them do, a spread of 1.67 eV. By axis, it is first reached at 1.79 eV across c and 3.46 eV along c.", "Up to 9 eV, the mean ε₂, smoothed by 0.1 eV, has peaks of 8.7 at 2.1 eV, 2.1 at 2.9 eV, 9.0 at 3.9 eV and 0.51 at 5.2 eV.", "Light of 589 nm lies above the direct gap, so the index there is the real part of a complex one, which we haven't tested and which can change fast with the wavelength. The mean index doesn't rise from 656 nm to 486, where it is 3.43 and 1.71, so it has no Abbe number.", "The mean indices, the absorption, its onsets and the efficiency are from n and k averaged over the three principal polarisations, whose permittivities are the eigenvalues of the complex tensor. The electronic permittivity is the mean of those eigenvalues in the static limit, and so needn't be the mean index squared. At 589 nm the three polarisations have indices of 2.48, 3.44 and 3.44, and coefficients 4πk/λ of 0.05, 51 and 51 per μm. Where the polarisations differ much, a real film or powder can be far from their mean, depending on its grains' size and orientation.", "Sunlight (AM1.5G) offers 22.0 mA/cm² above the band gap of 1.72 eV, of which a film 500 nm thick on a mirror, with no reflection at its front, absorbs 19.8 by direct transitions. With only the radiative loss of a perfect absorber with that gap, a film's efficiency would be 25.8%.", "The onsets share the error of HSE06's gap. In our one test on a compound with trivalent Cu, Ag or Au, the mixed-valent AgO, HSE06's gap was a few tenths of an eV narrower than the measured one. But that measurement is probably of its wider, direct gap, so the test may show no error. HSE06 often overstates other metals' gaps between d levels.", "The remaining notes are on the crystal's structure and ground state.", "The crystal's relaxation began in space group C2/m with 10 atoms in the primitive cell, and ended within 0.03 Å of the higher symmetry of space group I4/mmm."]}, "run_times": {"this_property": ["HSE06 single point with band energies (10 atoms, 60 k-points, bands at 5 k-points): 43 s on 32 vCPUs (Intel Xeon).", "r²SCAN+rVV10 single point with independent-particle optics, 2 runs (10 atoms, 60 k-points): 62 s (1 k-point for the optics, 17 empty bands) and 9.5 min (54 empty bands, k·p interpolation between the k-points) on 4 vCPUs (Intel Xeon).", "Together these used 65 vCPU-minutes."]}}